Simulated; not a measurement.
{"formula": "Sr3Pd2Au2Sn4", "space_group": "Immm", "property": "relaxed structure and formation energy", "method": {"name": "r²SCAN", "program": "dft", "known_error": "On alloys and other crystals with few anions or none in our tests, it missed measured formation enthalpies by 0.05 eV per atom and volumes by 1.5% on average. Its competing phases and elements may have used any of our builds. Put on one zero, their energies agreed within 0.13 meV per atom in nine of ten, but about one magnetic run in fifty ended in another state."}, "notes": ["A learned potential took the relaxation's first steps, and DFT finished it. No distortion of lower symmetry was looked for, except any that an order of spins or orbitals brings, so the crystal may be unstable against one.", "The values with spin–orbit coupling rest on a further run, with no atom moved. All the others leave it out.", "The hull is built from a list of measured and predicted phases of these elements, in the same method. Most of those were relaxed by a learned potential and then loosely by DFT, which in a few left the potential's cell as it was.", "In our tests the cohesive energies of 22 transition metals missed by 0.4 eV per atom on average, and a compound carries its elements' errors in proportion.", "The states at the Fermi level are averaged over about 0.1 eV.", "A label such as Sr1 counts that element's sites, in the structure's order.", "The formation energy is relative to fcc Sr (ferromagnetic in r²SCAN, unlike the real metal; the moments lower that metal by about 8 meV per Sr atom), fcc Pd (ferromagnetic in r²SCAN, unlike the real metal; the moments lower that metal by about 10 meV per Pd atom), fcc Au and grey Sn.", "Our list of phases has no other structure of this formula, so none was compared.", "r²SCAN puts grey tin, the reference for Sn, about 0.1 eV per atom too far below white tin, the metal (against the real difference in Mehl et al., arXiv:2010.07168). So a metal's formation energy can be about 0.1 eV too high for each Sn atom, as our fit to measured intermetallics also finds, with a wide scatter. That changes its energy above the hull only where elemental Sn is a competing phase."], "values": {"formation_energy_eV_per_atom": -0.75, "energy_above_hull_meV_per_atom": 33, "cohesive_energy_eV_per_atom": 3.79, "band_gap_eV": 0.0, "states_at_fermi_level_per_eV_per_atom": 0.49, "unenhanced_sommerfeld_coefficient_mJ_per_K2_per_mol_of_atoms": 1.15, "density_g_per_cm3": 7.62, "volume_Å3_per_atom": 26.64, "magnetic_order": "none", "formation_energy_with_spin_orbit_eV_per_atom": -0.754, "band_gap_with_spin_orbit_eV": 0.0, "states_at_fermi_level_with_spin_orbit_per_eV_per_atom": 0.48, "dimensions_of_bonding": 3, "is_polar": false, "nearest_neighbours_Å": {"Pd–Sn": 2.64, "Au–Sn": 2.69, "Sr–Pd": 3.49, "Sr–Au": 3.54}, "neighbours": {"Sr1": "4 Au at 3.54 Å and 8 Sn at 3.61 Å", "Sr2": "4 Pd (2 at 3.49 and 2 at 3.51 Å), 6 Sn (2 at 3.51 and 4 at 3.59 Å) and 4 Au at 3.59 Å [1 more Sn at 3.83 Å]", "Pd": "4 Sn (2 at 2.64 and 2 at 2.68 Å), 4 Pd at 3.33 Å and 4 Sr (2 at 3.49 and 2 at 3.51 Å)", "Au": "3 Sn (2 at 2.69 and 1 at 2.71 Å) and 6 Sr (2 at 3.54 and 4 at 3.59 Å)", "Sn1": "2 Au at 2.69 Å, 1 Sn at 2.81 Å and 6 Sr (2 at 3.51 and 4 at 3.61 Å)", "Sn2": "4 Pd (2 at 2.64 and 2 at 2.68 Å), 1 Au at 2.71 Å and 4 Sr at 3.59 Å [1 more Sr at 3.83 Å]"}, "lowest_mixture_of_other_formulas": [{"formula": "SrAuSn", "space_group": "Pnma", "share_of_atoms": 0.545, "formation_energy_eV_per_atom": -0.815, "structure_is_from": "the Materials Project"}, {"formula": "SrPd2Sn2", "space_group": "P2_1/m", "share_of_atoms": 0.455, "formation_energy_eV_per_atom": -0.747, "structure_is_from": "OQMD"}], "energy_above_that_mixture_meV_per_atom": 33}, "structure": {"cell": {"a": 4.671, "b": 4.743, "c": 26.457}, "sites": [["Sr", "2a", 0, 0, 0], ["Sr", "4j", 0.5, 0, 0.3481], ["Pd", "4i", 0, 0, 0.2498], ["Au", "4j", 0.5, 0, 0.1007], ["Sn", "4i", 0, 0, 0.4469], ["Sn", "4j", 0.5, 0, 0.2032]], "relaxed_in": "r²SCAN", "before_relaxation": {"source": "a calculated one from the Open Quantum Materials Database", "space_group": "Immm", "cell": {"a": 4.634, "b": 4.78, "c": 26.76}, "sites": [["Sr", "2a", 0, 0, 0], ["Sr", "4j", 0.5, 0, 0.3485], ["Pd", "4i", 0, 0, 0.2511], ["Au", "4j", 0.5, 0, 0.1], ["Sn", "4i", 0, 0, 0.4475], ["Sn", "4j", 0.5, 0, 0.2019]]}}, "notes_on_the_results": {"notes": ["No lower state came from starting with parallel spins."]}, "run_times": {"relaxation_and_ground_state": ["The learned potential PET-MAD, first guess at the structure, which DFT may not use (11 atoms): 15 s on 4 vCPUs (AMD EPYC).", "r²SCAN single point, 5 runs (11 atoms): from 17 s (120 k-points, light settings) to 47 s (324 k-points) on 4 vCPUs (Intel Xeon), summing to 2.2 min.", "r²SCAN relaxation, 2 runs (11 atoms): 16 s (128 k-points, 6 steps) and 26 s (324 k-points, 4 steps) on 16 vCPUs (AMD EPYC).", "r²SCAN single point with band energies (11 atoms, 144 k-points, bands at 142 k-points): 21 s on 16 vCPUs (AMD EPYC).", "r²SCAN single point with density of states (11 atoms, 72 k-points, 576-point k-mesh for the density of states): 12 s on 16 vCPUs (AMD EPYC).", "r²SCAN+SOC single point with density of states (11 atoms, 72 k-points, 576-point k-mesh for the density of states): 43 s on 16 vCPUs (AMD EPYC).", "Together these used 41 vCPU-minutes."]}}